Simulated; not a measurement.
{"formula": "Cs4RbCuSb2", "space_group": "R-3m", "property": "effective masses", "method": {"name": "r²SCAN+rVV10 without spin–orbit coupling or phonons, as the bare bands' conductivity masses, averaged over each edge's carriers at 300 K", "program": "The DFT code and BoltzTraP2 26.3.1", "known_error": "In our tests against HSE06 with spin–orbit coupling, r²SCAN's mean masses were 8% off for the electrons of 12 semiconductors and 13% off for the holes of nine, which were mostly too light."}, "notes": ["A carrier's mass is the harmonic mean over directions.", "The distance to the next band is the least at one k-point, among the states within 0.1 eV of the edge.", "Coordinates of k are in the reciprocal axes of the conventional cell.", "The remaining notes are on the crystal's structure and ground state.", "Without spin–orbit coupling, a narrow gap in r²SCAN+rVV10 of a compound of Sb, Te, Hg or Tl can be too wide as well as too narrow."], "structure": {"cell": {"a": 6.371, "c": 29.098}, "sites": [["Cs", "6c", 0, 0, 0.1426], ["Cs", "6c", 0, 0, 0.2844], ["Rb", "3a", 0, 0, 0], ["Cu", "3b", 0, 0, 0.5], ["Sb", "6c", 0, 0, 0.4147]], "relaxed_in": "r²SCAN+rVV10", "starting_structure": "a calculated one from the Open Quantum Materials Database"}, "values": {"electron_mass_mₑ": 0.24, "electron_masses_by_direction_mₑ": {"in the ab plane": 0.25, "along c": 0.22}, "electron_density_of_states_mass_mₑ": 0.24, "effective_density_of_conduction_states_at_300_K_per_cm3": 2.9e+18, "conduction_bottom_at": "Γ", "distance_to_the_next_conduction_band_eV": 0.49, "hole_mass_mₑ": 1.2, "hole_masses_by_direction_mₑ": {"in the ab plane": 1.3, "along c": 1.1}, "hole_density_of_states_mass_mₑ": 2.4, "effective_density_of_valence_states_at_300_K_per_cm3": 9.3e+19, "valence_top_at": "zone-boundary point k = (0.5, 0, 0.5)", "distance_to_the_next_valence_band_eV": 0.25}, "ground_state": {"method": "r²SCAN+rVV10", "program": "dft", "energy_above_hull_meV_per_atom": 32, "magnetic_order": "none"}, "run_times": {"this_property": ["r²SCAN+rVV10 single point with band energies (8 atoms, 36 k-points, bands at 28 k-points): 10 s on 4 vCPUs (AMD EPYC).", "r²SCAN+rVV10 single point with band energies, 5 runs (8 atoms, 36 k-points): from 9 s (bands at 56 k-points) to 21 s (bands at 320 k-points) on 16 vCPUs, summing to 68 s.", "BoltzTraP2, band interpolation and Boltzmann transport (8 atoms, 5 bands, 372 irreducible k-points): 15 s on 4 vCPUs (AMD EPYC).", "Together these used 20 vCPU-minutes."]}}